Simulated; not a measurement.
{"formula": "Sn2P2S6", "space_group": "Pc", "property": "an insulator's gap by self-consistent GW, with excitons in the screening", "method": {"name": "QSGW with the vertex, starting from the crystal as relaxed in r²SCAN", "program": "VASP 6.6.1; our DFT code", "as_run": ["QSGW with the vertex, by VASP on top of our DFT code's G₀W₀, on the structure that r²SCAN relaxed in our DFT code, without spin–orbit coupling or phonons. Starting from HSE06, the levels and orbitals are iterated in both G and the screening, first plainly and then with the attraction between electrons and holes in the screening."], "by_quantity": ["band gap, least direct gap: QSGW with the vertex"], "in_general": "Quasiparticle self-consistent GW, with a vertex that adds the attraction between electrons and holes to its screening, and so removes most of plain QSGW's excess. A like method missed measured gaps by 0.3 eV on average over 101 crystals (Großmann and colleagues, 2025). Spin–orbit coupling and phonons, which both narrow gaps, are left out. Our DFT code calculates the first step and VASP the further cycles. Our own scripts extrapolate the first step in plane waves and k-points, add the cycles' change, corrected for their coarse mesh, and interpolate onto denser bands.", "caveats": ["The vertex's step is from 2 k-points, with 74 filled bands and 67 empty ones. The numerical error is about ±0.21 eV, its largest part from the vertex's bands and cycles."]}, "notes": ["QSGW with the vertex, by VASP on top of our DFT code's G₀W₀, on the structure that r²SCAN relaxed in our DFT code, without spin–orbit coupling or phonons. Starting from HSE06, the levels and orbitals are iterated in both G and the screening, first plainly and then with the attraction between electrons and holes in the screening.", "The attraction between electrons and holes makes the electrons screen more strongly, and that is what narrows the gap."], "structure": {"cell": {"a": 6.601, "b": 7.577, "c": 11.885, "beta": 123.88}, "sites": [["Sn", "2a", 0, 0.1042, 0], ["Sn", "2a", 0.4599, 0.3623, 0.5175], ["P", "2a", 0.08, 0.3628, 0.6414], ["P", "2a", 0.3289, 0.1435, 0.7708], ["S", "2a", 0.101, 0.0527, 0.2494], ["S", "2a", 0.3121, 0.4507, 0.1524], ["S", "2a", 0.4889, 0.0681, 0.6723], ["S", "2a", 0.5569, 0.2309, 0.9612], ["S", "2a", 0.8575, 0.2513, 0.4562], ["S", "2a", 0.905, 0.4525, 0.726]], "relaxed_in": "r²SCAN", "starting_structure": "a measured one from the Crystallography Open Database"}, "values": {"band_gap_by_QSGW_with_the_vertex_in_eV": 3.4, "least_direct_gap_by_QSGW_with_the_vertex_in_eV": 3.5}, "notes_on_the_results": {"notes": ["Band gap by QSGW with the vertex: 3.40 eV, indirect, from a point near k = (0.07, 0.3, −0.07) to a point near k = (0.5, 0.25, −1). The least direct gap is 3.50 eV, at the zone-boundary point k = (0.5, 0, −1). Here k is in the reciprocal axes of the conventional cell.", "Between the two edge states HSE06 gives a gap of 2.82 eV, one step of GW from it gives 3.42, QSGW gives 3.65 and QSGW with the vertex gives 3.40.", "Spin–orbit coupling narrows r²SCAN's gap by 0.04 eV, which isn't included."], "on_the_method": {"uncertainty_of_the_calculation": {"band gap": "0.21 eV"}}}, "run_times": {"this_calculation": ["Our DFT code, G₀W₀@HSE06 quasiparticle energies with their ground state (20 atoms, 8 k-points, 1,195 bands, 100 eV screening cutoff): 3.3 min on 16 vCPUs (Intel Xeon).", "Our DFT code, G₀W₀@HSE06 quasiparticle energies with their ground state (20 atoms, 16 k-points, 1,195 bands, 100 eV screening cutoff): 2.7 min on 60 vCPUs (Intel Xeon).", "Our DFT code, G₀W₀@r²SCAN quasiparticle energies with their ground state, 2 runs (20 atoms, 2 k-points): 28 s (1,195 bands, 100 eV screening cutoff) and 47 s (1,296 bands, 105 eV screening cutoff) on 4 vCPUs (Intel Xeon).", "Our DFT code, G₀W₀@r²SCAN quasiparticle energies with their ground state (20 atoms, 2 k-points, 2,465 bands, 165 eV screening cutoff): 46 s on 16 vCPUs (AMD EPYC).", "Our DFT code, G₀W₀@r²SCAN quasiparticle energies with their ground state (20 atoms, 2 k-points, 4,788 bands, 260 eV screening cutoff): 1.8 min on 60 vCPUs (Intel Xeon).", "Our DFT code, r²SCAN single point with band energies, 2 runs (20 atoms, 24 k-points): 16 s (bands at 4 k-points) and 17 s (bands at 2 k-points) on 4 vCPUs (Intel Xeon).", "Our DFT code, r²SCAN+SOC single point with band energies (20 atoms, 24 k-points, with a search for the band edges over many further k-points): 25 s on 16 vCPUs (AMD EPYC)."]}}